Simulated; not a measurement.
{"fragment": "CH3CCHC(CH3)O", "formula": "C5H7O", "face": "NiAl(100)", "about": "Part of a network of reactions for the thermal atomic layer deposition of NiAl on itself. The slab was cut from the crystal at rev-vdW-DF2's lattice (a = 2.881 Å), and is 8.6 Å thick, with its lowest 57% of atoms held and Al outermost. In rev-vdW-DF2 its surface energy is 26% above that of the lowest face that was tried, (110), at chemical potentials midway between those of the film's equilibria with its two neighbouring solids. In rev-vdW-DF2's tests of this slab with Cl, CO and an adatom, a finer k-mesh than the energies' moved an energy of adsorption by up to 0.02 eV (1.4%), a wider cell (where the site was the same) by 0.007 eV (0.4%), and more held layers by 0.03 eV (1.9%), where the percentages are of those energies' mean size.", "method": "Plane-wave PAW DFT. rev-vdW-DF2 made the structures and vibrations, from starts that learned potentials proposed, and r²SCAN+rVV10, optB88-vdW and RPBE are single points on those structures. optB88-vdW is close kin to rev-vdW-DF2, so their agreement shows little, and RPBE has no dispersion, so it binds large fragments too weakly. A star marks what is adsorbed. Each fragment is alone in its cell on a clean face, where a film that grows is crowded and rough. Energies are electronic, with no zero-point energy unless they say so. The slab is Al48Ni36, with its lowest 48 atoms held, in a cell of 1.00 nm² by 27.5 Å, with a dipole correction. Its k-mesh is 2×2 shifted for structures and 3×3 shifted for energies, which are extrapolated from a Gaussian smearing of 0.2 eV. Each energy had a search for lower electronic states. rev-vdW-DF2's also tested for a magnet, and the other methods have spin only where it found one. Free molecules and solids were relaxed in rev-vdW-DF2 too, in cells and meshes of their own, and each method has one cutoff for them and the slab. Atoms count as bonded within 1.22 times the sum of their covalent radii plus 0.1 Å, and hollows of different stacking aren't told apart. Wavenumbers are with the slab held still, so by the reduced mass the stretch of a bond to one of its atoms is too low, by up to about half where that atom is much the lighter.", "search": "The learned potential PET-MAD relaxed 112 starts, which were made by docking it at random sites. It then tried 96 changes to the lowest. Another learned potential relaxed 144 more starts. DFT relaxed 4 of the proposed structures.", "known_errors": ["Against 9 binding energies of H, O and small molecules on Ru, Rh and Ir, derived from measurements, the mean absolute error was 0.33 eV (29% of the mean size) in rev-vdW-DF2, 0.49 (43%) in r²SCAN+rVV10, 0.33 (29%) in optB88-vdW and 0.29 (25%) in RPBE. In rev-vdW-DF2, all of them were too strong. RPBE's error is mostly that of NH₃ and two alkanes, which it binds too weakly or not at all. In rev-vdW-DF2, 7 differences between them of over 0.2 eV (0.61 on average) were 25% off, and 100% had the right sign. So rev-vdW-DF2 missed our pass mark (0.2 eV and 25%, with differences under 50% off and 85% right in sign). Trends between faces are barely tested. No measured case had a halogen, a precursor or a large ligand, or was on Mo or a compound.", "A random 75 early fragments were searched again, about three times as hard and from another seed. In rev-vdW-DF2 that found a state over 0.1 eV lower (3% of a mean formation energy) in 6 of them, by at most 0.8 eV. The larger ones among them had had about 50 to 65 starts on PET-MAD, where later ones have 112."], "first_starts_that_became_something_else_on_PET-MAD": {"cyclo[C(CH3)(O)C(CH3)CH]*": 2, "CH3C(O)CHCCH2* + H*": 1}, "formation_energy_eV": {"reaction": "5 CH4(g) + H2O(g) → CH3CCHC(CH3)O* + 7.5 H2(g)", "rev-vdW-DF2": 2.57, "r²SCAN+rVV10": 3.06, "optB88-vdW": 2.37, "RPBE": 4.35, "range": "1.98 eV, 64% of their mean size (0.69 eV without RPBE)", "signs": "agree"}, "in_rev-vdW-DF2": {"bonded": "C to 2 Al; C to 1 Al; O to 1 Al", "bonds_to_the_slab_Å": {"C5–Al(s)": [2.03, 2.07], "C6–Al(s)": [2.39], "O13–Al(s)": [1.81]}, "own_bonds_Å": {"C1–C5": 1.53, "C5–C6": 1.51, "C6–C8": 1.4, "C8–C9": 1.5, "C8–O13": 1.32}, "bader_charge_e": -2.18, "bader_charges_e": {"C1": 0.02, "C5": -1.16, "C6": -0.33, "C8": 0.62, "C9": 0.01, "O13": -1.35}, "work_function_eV": {"clean": 4.22, "with_it": 3.83}, "largest_move_of_a_slab_atom_Å": 0.26, "poses_and_their_eV_above_it_on_the_structures_mesh": [["C to 2 Al; C to 1 Al; O to 1 Al", 0.0], ["C to 2 Al; C to 1 Al; O to 1 Al", 0.15], ["C to 2 Al; O to 2 Al", 0.23], ["C to 1 Al (×2); O to 2 Al", 0.27]], "structure_Å": "C1 0.00 0.00 2.79; H2 0.41 0.98 2.50; H3 0.80 -0.54 3.33; H4 -0.81 0.19 3.52; C5 -0.51 -0.79 1.58; C6 -0.88 -2.18 2.03; H7 -0.09 -2.68 2.62; C8 -2.16 -2.67 2.32; C9 -2.38 -3.81 3.26; H10 -2.93 -3.43 4.14; H11 -3.03 -4.57 2.79; H12 -1.45 -4.27 3.59; O13 -3.25 -2.14 1.80; Al(s) -1.55 0.28 0.14; Al(s) 0.74 -1.10 0.01; Al(s) -0.88 -3.48 0.03; Al(s) -3.34 -1.92 0.01"}, "run_times": ["a search for a fragment's poses with the learned potential PET-MAD (97 atoms): 749 s on 16 vCPUs (AMD EPYC).", "relaxations with a learned potential, and not DFT (97 atoms): 17 s on one shared H100.", "rev-vdW-DF2 relaxation of a slab, 5 runs (84 to 97 atoms): 53 to 183 s each on 16 vCPUs (AMD EPYC, Intel Xeon).", "rev-vdW-DF2 single point on a slab, with a search for lower electronic states, 3 runs (84 to 97 atoms): 37 to 279 s each on 16 vCPUs (AMD EPYC, Intel Xeon).", "r²SCAN+rVV10 single point on a slab, with a search for lower electronic states, 2 runs (84 to 97 atoms): 130 to 163 s each on 16 vCPUs (AMD EPYC).", "optB88-vdW single point on a slab, with a search for lower electronic states, 2 runs (84 to 97 atoms): 36 to 73 s each on 16 vCPUs (AMD EPYC, Intel Xeon).", "RPBE single point on a slab, with a search for lower electronic states, 2 runs (84 to 97 atoms): 44 to 71 s each on 16 vCPUs (Intel Xeon).", "rev-vdW-DF2 force constants of an adsorbate by finite differences in the DFT code, 3 runs (97 atoms): 442 to 1,075 s each on 16 vCPUs (AMD EPYC, Intel Xeon)."]}